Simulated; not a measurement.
{"formula": "MgGa2Te2Se2", "space_group": "C2", "property": "band gap", "method": {"name": "HSE06, without phonons or spin–orbit coupling, but for the values that name the coupling", "program": "dft", "known_error": "In our tests on 150 semiconductors to which it gave 1 to 4 eV, HSE06 missed the measured gap by 0.3 eV on average, and was up to about 1 eV too narrow in ionic ones."}, "notes": ["The change that spin–orbit coupling makes to the gap is from HSE06 made self-consistent with it.", "In our tests on 16 gaps under 4 eV, HSE06 with the coupling was 0.2 eV narrower than measured on average, and it can be 1 eV narrower in an ionic crystal."], "structure": {"cell": {"a": 8.324, "b": 11.135, "c": 5.902, "beta": 133.15}, "sites": [["Mg", "2a", 0, 0, 0], ["Ga", "2a", 0, 0.5105, 0], ["Ga", "2b", 0, 0.2707, 0.5], ["Te", "4c", 0.2234, 0.6514, 0.4845], ["Se", "4c", 0.2292, 0.379, 0.991]], "relaxed_in": "r²SCAN+rVV10", "starting_structure": "a calculated one, made by putting other elements into a structure from the Materials Project or the Crystallography Open Database and relaxing it with the learned potential PET-OMat"}, "values": {"band_gap_eV": 2.39, "gap_type": "direct", "valence_top_at": "Γ", "conduction_bottom_at": "Γ", "least_direct_gap_eV": 2.39, "band_gap_with_spin_orbit_eV": 2.21, "least_direct_gap_with_spin_orbit_eV": 2.21}, "ground_state": {"method": "r²SCAN+rVV10", "program": "dft", "energy_above_hull_meV_per_atom": 36, "band_gap_eV": 2.01, "band_gap_with_spin_orbit_eV": 1.86, "magnetic_order": "none"}, "run_times": {"this_property": ["HSE06 single point with band energies (7 atoms, 48 k-points, bands at 2 k-points): 36 s on 16 vCPUs (AMD EPYC).", "HSE06 single point (7 atoms, 16 k-points): 10 s on 16 vCPUs (AMD EPYC).", "HSE06+SOC single point (7 atoms, 16 k-points): 42 s on 16 vCPUs (AMD EPYC).", "Together these used 23 vCPU-minutes."]}}